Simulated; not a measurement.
{"material": "amorphous Y₂O₃", "defect": "interstitial H", "method": "These results are calculated by density functional theory, in the hybrid HSE06 unless a key names another functional. The film is modelled by 6 periodic cells, with no surface, which were chosen from 12 for a low energy and a wide gap. First the learned potential PET-MAD-S 1.6 quenched them from the melt at about 600 K/ps, with springs to keep hot anions from pairing. r²SCAN then aged each by keeping whichever of over 100 local disturbances lowered it, and r²SCAN+rVV10 relaxed it to zero stress. Plain r²SCAN then relaxed its atoms once more. Each site is a random hollow of a cell. The film only relaxes about the defect, and isn't melted or annealed with it, so an impurity that was there during growth may be bonded otherwise. The search can move the defect by a bond or more, and to another place at each charge. Our plane-wave PAW DFT code relaxed each charge at fixed volume and spin, first in r²SCAN (500 eV) from distorted starts and from the neighbouring charges' structures, and then in HSE06 (450 eV) from the best of those, at the k-point (¼, ¼, ¼), with Γ too for the band edges. Spin–orbit coupling and zero-point motion are left out. Charged cells have Kumagai and Oba's correction, and vertical levels that of Gake et al., both in our own code, with the film's dielectric constants from perturbation theory in r²SCAN, at Γ in one to three of its cells.", "known_error": "In our tests, mostly on vacancies, H and main-group guests in oxides and nitrides, a site's thermodynamic level in HSE06 moved by 0.05 eV in VASP at the same structures (root mean square), by 0.2 in a cell four times as large, and by 0.2 with 60% more starts, which moved a mean of six sites by 0.1. Most hardly moved, and a few by 1 eV or more. Those starts moved HSE06's vertical levels by 0.4 eV, and formation energies in both HSE06 and r²SCAN by 0.2, apart from two sites in Si₃N₄. Where we compared them, HSE06's gaps of such cells lay from about 1.5 eV under measured ones (SiO₂ and AlN) to about 1 over (Nb₂O₅), so whether a level near an edge is in a real film's gap isn't settled.", "check_against_measurements": "In HSE06, eleven vertical levels in amorphous oxides were 0.9 eV from measured absorption, photoemission and detrapping energies (root mean square), which misses our bar of 0.6, though an absorption also has the attraction that these leave out. The error in a change was 1.2 eV, against 2.1 for predicting none. HSE06's thermodynamic levels in two silicate glasses failed against redox potentials in melts: under 80% of pairs were in order, and changes were worse than predicting none. A melt compensates each charge and these cells don't, and the errors follow the defect's charge, by about 1 eV for each unit.", "definitions": "A level is the Fermi level at which two relaxed charges are equal in energy, whatever barrier lies between them. A vertical level keeps the atoms of its first charge, and has no attraction between electron and hole. Each method's edges are its own highest filled and lowest empty levels of the same cell with nothing added. They can be tail states, and they and the film's own traps can lie on the miscoordinated atoms that a fast quench leaves. U is the level at which a charge gains an electron less that at which it loses one. It is given only at sites where every carrier is on or beside the defect, so its mean needn't be the difference of the mean levels. A carrier counts as spread if under about half of it lies in a sphere of 15 atoms' volume. So small a cell can't hold a shallow, hydrogen-like state. A state with no unpaired electron is spin-restricted. Each method has its own state of each charge, which is the lowest that it found, except that one with a spread carrier has to be 0.7 eV lower to count, and one with a carrier trapped elsewhere 0.5 eV. Charges that weren't tried can be lower, as the film itself can trap further carriers. A bond is any contact within 0.45 Å of the covalent radii's sum that no third atom bridges at over 80°. Formation energies have the Fermi level at the method's own valence edge, and exchange atoms with H₂ molecules. They leave out what the glass itself gained, where undoing the defect shows a gain. An atom's spin or share is that in its Voronoi cell.", "charges_tried": ["+1", "0", "−1"], "site": "3 of 6", "place_angstrom": [8.94, 0.68, 2.19], "the_host_cells_atoms_by_number_of_bonds_in_r2scan": {"O": {"3": 8, "4": 50, "5": 5}, "Y": {"5": 8, "6": 29, "7": 5}}, "structure_before_relaxing_made_from_the_r2scan_host": {"lattice_angstrom": [[11.461, 0.265, 0.094], [0.265, 11.883, 0.125], [0.094, 0.125, 11.383]], "positions_angstrom": {"O1": [6.71, 1.31, 3.44], "O2": [4.58, 6.41, 10.09], "O3": [4.72, 5.18, 1.33], "O4": [3.62, 2.58, 8.12], "O5": [1.41, 2.02, 0.9], "O6": [9.84, 6.15, 3.15], "O7": [6.94, 0.76, 10.71], "O8": [3.59, 11.79, 5.67], "O9": [6.37, 10.37, 5.08], "O10": [2.15, 11.18, 8.25], "O11": [0.48, 10.54, 5.51], "O12": [2.15, 4.86, 11.24], "O13": [4.15, 1.92, 2.2], "O14": [1.6, 4.61, 2.91], "O15": [4.21, 11.12, 2.87], "O16": [2.88, 2.6, 5.21], "O17": [5.67, 2.54, 5.7], "O18": [8.7, 9.06, 3.64], "O19": [7.42, 6.36, 9.62], "O20": [11.04, 9.71, 8.73], "O21": [11.28, 8.02, 6.42], "O22": [7.31, 3.06, 0.83], "O23": [10.63, 5.05, 0.71], "O24": [3.86, 7.91, 2.62], "O25": [1.41, 9.98, 10.68], "O26": [9.98, 2.4, 0.68], "O27": [8.78, 3.75, 6.61], "O28": [8.49, 0.6, 5.7], "O29": [8.32, 6.71, 6.5], "O30": [1.1, 4.23, 8.65], "O31": [-0.27, 1.74, 9.38], "O32": [0.36, 8.18, 3.08], "O33": [2.91, 9.12, 5.62], "O34": [4.68, 5.31, 4.42], "O35": [1.42, 7.47, 0.61], "O36": [7.16, 11.08, 1.8], "O37": [1.02, 0.93, 3.74], "O38": [6.87, 3.22, 9.31], "O39": [7.2, 8.75, 0.53], "O40": [5.21, 5.1, 7.82], "O41": [10.17, 2.69, 3.69], "O42": [10.24, 11.42, 3.48], "O43": [10.7, 6.84, 9.01], "O44": [4.76, 9.11, 8.6], "O45": [5.89, 11.78, 7.91], "O46": [9.0, 0.25, 9.08], "O47": [8.81, 9.64, 6.3], "O48": [10.35, 11.24, 0.39], "O49": [10.15, 7.96, 0.41], "O50": [6.57, 7.58, 3.22], "O51": [7.8, 4.4, 3.88], "O52": [0.31, 1.78, 6.39], "O53": [4.58, 9.03, 11.45], "O54": [4.51, 3.21, 10.85], "O55": [9.44, 4.22, 9.52], "O56": [1.48, 11.01, 1.97], "O57": [2.05, 7.65, 8.48], "O58": [11.37, 4.82, 5.98], "O59": [4.24, 12.1, 10.81], "O60": [2.87, 5.96, 6.44], "O61": [7.75, 5.72, 1.06], "O62": [5.25, 7.91, 6.1], "O63": [7.92, 9.5, 9.15], "Y64": [11.04, 1.03, 2.0], "Y65": [9.46, 8.31, 7.87], "Y66": [5.46, 9.4, 2.04], "Y67": [8.03, 11.24, 3.84], "Y68": [7.23, 8.31, 5.23], "Y69": [8.01, 11.31, 7.62], "Y70": [7.66, 2.53, 5.04], "Y71": [4.81, 10.2, 6.58], "Y72": [10.77, 3.45, 7.81], "Y73": [10.59, 9.27, 4.7], "Y74": [9.08, 3.98, 2.0], "Y75": [9.42, 5.37, 5.15], "Y76": [1.3, 9.39, 7.14], "Y77": [3.5, 6.97, 0.63], "Y78": [10.61, 0.78, 5.13], "Y79": [6.14, 5.49, 2.93], "Y80": [0.55, 7.94, 10.06], "Y81": [7.42, 4.87, 7.98], "Y82": [0.34, 3.37, 10.84], "Y83": [11.73, 9.68, 1.36], "Y84": [3.05, 3.69, 1.46], "Y85": [4.22, 4.07, 6.13], "Y86": [2.85, 0.4, 1.17], "Y87": [11.43, 11.69, 9.73], "Y88": [4.18, 7.09, 7.9], "Y89": [8.35, 10.78, 11.15], "Y90": [3.31, 4.37, 9.44], "Y91": [0.86, 6.01, 7.26], "Y92": [8.53, 7.68, 1.98], "Y93": [6.23, 4.71, 11.03], "Y94": [2.33, 1.22, 7.0], "Y95": [0.31, 6.13, 2.0], "Y96": [6.3, 8.26, 10.08], "Y97": [3.45, 10.3, 9.93], "Y98": [6.14, 1.29, 1.32], "Y99": [5.28, 1.55, 9.31], "Y100": [0.92, 3.1, 4.39], "Y101": [3.65, 7.23, 4.65], "Y102": [4.55, 1.22, 4.29], "Y103": [9.39, 6.13, 10.63], "Y104": [8.68, 2.21, 10.31], "Y105": [2.3, 10.75, 4.1], "H106": [8.94, 0.68, 2.19]}}, "gap_in_hse06_ev": 5.29, "gap_in_r2scan_ev": 4.3, "levels": [{"charges": "+1/0", "above_valence_edge_in_hse06_ev": 4.84, "below_conduction_edge_in_hse06_ev": 0.46, "above_valence_edge_in_r2scan_ev": 4.01}, {"charges": "0/−1", "above_valence_edge_in_hse06_ev": 2.49, "below_conduction_edge_in_hse06_ev": 2.8, "above_valence_edge_in_r2scan_ev": 1.67}, {"charges": "+1/−1", "above_valence_edge_in_hse06_ev": 3.66, "below_conduction_edge_in_hse06_ev": 1.63, "above_valence_edge_in_r2scan_ev": 2.84}], "vertical_levels": [{"from_charge": "0", "to_charge": "+1", "above_valence_edge_in_hse06_ev": 3.59, "below_conduction_edge_in_hse06_ev": 1.7}, {"from_charge": "−1", "to_charge": "0", "above_valence_edge_in_hse06_ev": 0.07, "below_conduction_edge_in_hse06_ev": 5.22}], "u_by_charge_in_hse06_ev": {"0": -2.35}, "gained_by_the_glass_itself_in_hse06_ev": 0.19, "gained_by_the_glass_itself_in_r2scan_ev": 0.4, "states_in_hse06": [{"charge": "+1", "unpaired_electrons": 0, "carriers": "on or beside the defect", "lowest_of_the_charges_tried_at_fermi_levels": "below 3.66 eV", "formation_energy_in_hse06_ev": -3.33, "formation_energy_in_r2scan_ev": -2.51, "correction_included_in_hse06_ev": 0.13, "bonds_of_the_added_H": "O at 0.96 Å", "unpaired_electrons_tried_in_either_method": [0], "starts": {"HSE06": 2, "r²SCAN": 35}, "largest_force_ev_per_angstrom": 0.011, "relaxed_positions_of_atoms_that_moved_over_0.15_angstrom": {"O2": [4.46, 6.32, 10.03], "O6": [10.03, 7.04, 3.51], "O8": [3.49, 11.6, 5.6], "O9": [6.56, 10.51, 5.28], "O11": [0.56, 10.42, 5.3], "O13": [4.11, 1.75, 2.23], "O14": [2.02, 5.03, 3.13], "O15": [4.15, 10.86, 2.8], "O18": [9.74, 9.78, 2.9], "O21": [11.44, 7.99, 6.5], "O23": [10.61, 5.2, 0.67], "O24": [4.26, 7.55, 2.62], "O25": [1.38, 10.04, 10.83], "O26": [9.97, 2.55, 0.63], "O28": [8.59, 0.68, 5.88], "O32": [1.2, 8.27, 3.37], "O33": [3.07, 8.73, 5.72], "O34": [4.78, 5.44, 4.52], "O35": [1.34, 7.41, 0.72], "O37": [0.67, 1.44, 3.66], "O39": [7.19, 8.79, 0.37], "O41": [10.72, 4.34, 3.41], "O42": [9.76, 12.91, 3.53], "O44": [4.58, 9.13, 8.65], "O47": [9.06, 9.61, 6.01], "O49": [10.14, 8.19, 0.29], "O50": [6.93, 7.97, 3.27], "O56": [1.34, 11.06, 2.24], "O58": [11.34, 4.89, 6.15], "O60": [2.77, 5.74, 6.4], "O61": [7.86, 5.89, 1.15], "O62": [5.65, 8.07, 6.56], "O63": [7.92, 9.46, 8.97], "Y64": [10.95, 1.06, 1.8], "Y65": [9.57, 8.38, 7.8], "Y67": [8.17, 11.29, 3.79], "Y68": [7.3, 8.34, 5.39], "Y73": [10.8, 8.86, 4.62], "Y74": [9.0, 4.08, 1.9], "Y78": [10.66, 0.67, 5.24], "Y79": [6.09, 5.88, 2.94], "Y84": [3.18, 3.61, 1.44], "Y88": [4.14, 7.08, 7.71], "Y91": [0.86, 6.01, 7.44], "Y92": [8.66, 7.99, 1.91], "Y95": [0.28, 5.96, 2.13], "Y100": [1.0, 3.51, 4.54], "Y101": [3.07, 6.78, 4.33], "Y102": [4.6, 1.06, 4.32], "Y105": [2.45, 10.11, 4.03], "H106": [13.03, 1.42, 3.98]}}, {"charge": "0", "unpaired_electrons": 1, "carriers": "on or beside the defect", "formation_energy_in_hse06_ev": 1.5, "formation_energy_in_r2scan_ev": 1.5, "bonds_of_the_added_H": "O at 1.01 Å", "atoms_with_most_spin": [{"atom": "H106", "spin": 0.34}, {"atom": "Y105", "spin": 0.13, "from_the_added_atom_angstrom": 2.8, "bonds": "O at 2.22, O at 2.31, O at 2.35, O at 2.36, O at 2.40, O at 2.43 Å"}], "unpaired_electrons_tried_in_either_method": [1], "starts": {"HSE06": 1, "r²SCAN": 26}, "largest_force_ev_per_angstrom": 0.004, "relaxed_positions_of_atoms_that_moved_over_0.15_angstrom": {"O1": [6.59, 1.14, 3.5], "O6": [10.03, 7.05, 3.53], "O8": [3.57, 11.61, 5.76], "O9": [6.62, 10.44, 5.36], "O10": [2.05, 11.26, 8.36], "O11": [0.58, 10.45, 5.35], "O14": [2.02, 5.03, 3.13], "O15": [4.22, 10.84, 2.82], "O18": [9.77, 9.78, 2.92], "O21": [11.47, 8.01, 6.52], "O24": [4.28, 7.54, 2.6], "O25": [1.37, 10.01, 10.84], "O26": [9.96, 2.55, 0.62], "O28": [8.58, 0.67, 5.88], "O29": [8.49, 6.72, 6.55], "O31": [-0.41, 1.78, 9.4], "O32": [1.24, 8.29, 3.41], "O33": [3.14, 8.75, 5.77], "O34": [4.81, 5.54, 4.58], "O35": [1.34, 7.4, 0.75], "O37": [0.55, 1.47, 3.63], "O39": [7.19, 8.76, 0.35], "O41": [10.7, 4.38, 3.4], "O42": [9.69, 12.9, 3.51], "O44": [4.5, 9.17, 8.69], "O47": [9.09, 9.58, 6.01], "O49": [10.13, 8.16, 0.31], "O50": [6.94, 7.97, 3.3], "O56": [1.32, 11.06, 2.22], "O58": [11.33, 4.88, 6.14], "O59": [4.27, 12.09, 10.97], "O60": [2.75, 5.78, 6.4], "O61": [7.87, 5.89, 1.17], "O62": [5.79, 8.07, 6.79], "O63": [7.95, 9.45, 8.99], "Y64": [10.9, 1.05, 1.8], "Y65": [9.6, 8.37, 7.81], "Y66": [5.54, 9.33, 1.91], "Y68": [7.31, 8.31, 5.44], "Y71": [4.95, 10.2, 6.76], "Y73": [10.84, 8.87, 4.64], "Y74": [8.99, 4.08, 1.9], "Y79": [6.08, 5.89, 2.94], "Y83": [11.71, 9.64, 1.51], "Y86": [2.79, 0.34, 1.33], "Y88": [4.12, 7.11, 7.72], "Y91": [0.85, 6.0, 7.44], "Y92": [8.67, 8.01, 1.93], "Y95": [0.27, 5.94, 2.14], "Y96": [6.23, 8.27, 9.91], "Y97": [3.39, 10.35, 10.07], "Y100": [0.99, 3.48, 4.53], "Y101": [3.05, 6.85, 4.32], "Y102": [4.45, 1.1, 4.29], "Y105": [2.49, 10.26, 4.09], "H106": [12.93, 1.31, 3.73]}}, {"charge": "−1", "unpaired_electrons": 0, "lowest_of_the_charges_tried_at_fermi_levels": "above 3.66 eV", "formation_energy_in_hse06_ev": 3.99, "formation_energy_in_r2scan_ev": 3.16, "correction_included_in_hse06_ev": 0.06, "bonds_of_the_added_H": "Y at 2.30, Y at 2.38, Y at 2.41, Y at 2.46 Å", "other_minima": [{"uncorrected_energy_over_this_in_hse06_ev": 0.48, "unpaired_electrons": 0}], "unpaired_electrons_tried_in_either_method": [0], "starts": {"HSE06": 2, "r²SCAN": 23}, "largest_force_ev_per_angstrom": 0.027, "relaxed_positions_of_atoms_that_moved_over_0.15_angstrom": {"O1": [6.51, 1.3, 3.42], "O6": [10.09, 7.06, 3.56], "O8": [3.51, 11.63, 5.68], "O9": [6.53, 10.55, 5.18], "O14": [1.98, 5.02, 3.07], "O15": [4.16, 10.95, 2.86], "O18": [8.8, 9.37, 3.54], "O24": [4.03, 7.69, 2.62], "O25": [1.42, 9.98, 10.83], "O32": [1.07, 8.47, 3.39], "O33": [3.03, 8.76, 5.74], "O35": [1.37, 7.39, 0.75], "O37": [0.58, 1.35, 3.62], "O41": [10.71, 4.4, 3.39], "O42": [9.51, 13.57, 3.43], "O44": [4.61, 9.15, 8.65], "O47": [9.0, 9.66, 6.31], "O50": [6.71, 7.73, 3.25], "O56": [1.42, 11.05, 2.14], "O60": [2.78, 5.81, 6.43], "O62": [5.7, 8.13, 6.49], "Y67": [8.11, 11.44, 3.77], "Y68": [7.37, 8.45, 5.25], "Y73": [10.67, 9.02, 4.7], "Y74": [9.03, 3.82, 1.98], "Y75": [9.53, 5.42, 5.04], "Y79": [6.1, 5.69, 2.99], "Y83": [11.82, 9.63, 1.48], "Y88": [4.18, 7.14, 7.65], "Y91": [0.85, 6.0, 7.41], "Y92": [8.55, 7.84, 2.0], "Y95": [0.18, 5.92, 2.11], "Y100": [0.96, 3.31, 4.44], "Y101": [3.0, 6.8, 4.3], "Y105": [2.38, 10.24, 4.09], "H106": [10.23, -0.73, 3.37]}}]}